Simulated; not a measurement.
{"formula": "CH3NdO7S", "space_group": "P4_3", "property": "band gap under pressure", "method": {"name": "r²SCAN+rVV10, from cells of slightly less and more volume with the shape and atoms relaxed, at 0 K", "program": "our DFT code", "known_error": "In our tests of r²SCAN on nine mostly stiff crystals without moments, the gap's dE/d ln V was on average 1.0 eV from the measured one and its dE/dP 7 meV per GPa, though a soft crystal's error per GPa can be many times that; none of those tests used our PAW files with 4f in the core."}, "notes": ["The remaining notes are on the crystal's structure and ground state.", "Nd is calculated as trivalent, with its 4f electrons held in the core, so their moment and levels are left out. Its PAW file is pslibrary's, regenerated with an added f projector that was set by agreement with VASP.", "The gap in r²SCAN+rVV10 is usually too narrow, but the 4f levels that are left out, above all Pr's and Tb's, can really lie inside a wide gap, and make the real one narrower still."], "caution": "Some of these results are doubtful; see the notes after them.", "values": {"gap_slope_with_pressure_meV_per_GPa": null, "gap_slope_with_log_volume_eV": null, "least_direct_gap_slope_with_log_volume_eV": null, "hydrostatic_bulk_modulus_GPa": 45.6}, "structure": {"cell": {"a": 6.879, "c": 11.581}, "sites": [["Nd", "4a", 0.1106, 0.3566, 0], ["H", "4a", 0.0077, 0.8401, 0.9567], ["H", "4a", 0.1697, 0.5958, 0.7742], ["H", "4a", 0.373, 0.5369, 0.82], ["C", "4a", 0.0954, 0.8476, 0.0356], ["S", "4a", 0.2538, 0.3852, 0.3105], ["O", "4a", 0.0126, 0.8533, 0.3235], ["O", "4a", 0.1316, 0.3338, 0.2105], ["O", "4a", 0.1337, 0.4645, 0.4037], ["O", "4a", 0.1403, 0.6938, 0.0875], ["O", "4a", 0.2087, 0.6485, 0.6033], ["O", "4a", 0.2393, 0.5631, 0.8446], ["O", "4a", 0.3989, 0.5353, 0.2762]], "relaxed_in": "r²SCAN+rVV10", "starting_structure": "a measured one from the Crystallography Open Database"}, "ground_state": {"method": "r²SCAN+rVV10", "program": "our DFT code", "energy_above_hull_meV_per_atom": 34, "band_gap_eV": 5.06, "magnetic_order_without_4f_moments": "none"}, "notes_on_the_results": {"notes": ["With 2% less and more volume (steps of 0.02 in ln V), and the shape and atoms relaxed, the pressure changes by +1.00 and −0.83 GPa, which is a bulk modulus of 45.6 GPa. Each 1% of volume changes a by 0.39% and c by 0.23%.", "The r²SCAN+rVV10 gap changes by +2 meV when squeezed and by +16 meV when stretched. Those make no single slope. The squeezed side alone gives a dE/d ln V of −0.09 eV and the stretched side 0.81, and neither counts as a result.", "The least direct gap changes by +5 meV when squeezed and by +17 meV when stretched. Those make no single slope. The squeezed side alone gives a dE/d ln V of −0.24 eV and the stretched side 0.83, and neither counts as a result."]}, "run_times": {"this_property": ["Our DFT code, r²SCAN+rVV10 relaxation in a fixed cell, 5 runs (52 atoms, 72 k-points): from 72 s (6 steps) to 2.5 min (8 steps) on 16 vCPUs (Intel Xeon), summing to 8.2 min.", "Our DFT code, r²SCAN+rVV10 single point with band energies, 3 runs (52 atoms, 16 k-points, bands at 22 k-points): 18 to 26 s each on 16 vCPUs (Intel Xeon), summing to 64 s.", "Together these used 2.5 vCPU-hours."]}}